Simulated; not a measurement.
{"formula": "YPSe3S", "space_group": "P-1", "property": "refractive index and optical absorption", "method": {"name": "r²SCAN+rVV10 by independent particles, moved to HSE06's gap, without excitons, local fields, phonons or spin–orbit coupling", "program": "dft", "known_error": "In our tests on 54 crystals with direct gaps over 1.2 eV, it missed the refractive index measured below the gap by 3% on average, while Abbe numbers were about a quarter too high, and absorption near the edge was often only half the measured."}, "notes": ["Local fields would lower the index and the absorption most for light polarised perpendicular to its layers. In our tests on four layered semiconductors, that index less the one within the layers was 0.2 to 0.6 too high, so a large birefringence may be half the real one, and a small one many times too small or of the wrong sign.", "The onsets share the error of HSE06's gap. In our tests on 150 semiconductors to which it gave 1 to 4 eV, HSE06 missed the measured gap by 0.3 eV on average, and was up to about 1 eV too narrow in ionic ones.", "Coordinates of k are in the reciprocal axes of the conventional cell.", "The remaining notes are on the crystal's structure and ground state.", "The gap in r²SCAN+rVV10 is typically 20 to 30% too narrow, by our tests."], "caution": "The crystal's structure or ground state is in some doubt; see the notes after the results.", "values": {"refractive_index_at_long_wavelengths": 2.48, "electronic_permittivity": 6.13, "refractive_index_at_589_nm": 2.65, "refractive_index_at_589_nm_by_polarisation": {"at 19° from c": 2.57, "at 13° from b": 2.59, "at 20° from a": 2.78}, "birefringence_at_long_wavelengths": 0.171, "birefringence_at_589_nm": 0.208, "abbe_number": null, "onset_of_direct_absorption_at_1_per_μm_eV": 2.69, "onset_above_band_gap_eV": 0.57, "onset_of_direct_absorption_at_10_per_μm_eV": 3.39, "direct_absorption_at_589_nm_per_μm": 0, "efficiency_of_an_ideal_solar_cell_0.5_μm_thick_by_direct_absorption_percent": 10.0}, "structure": {"cell": {"a": 6.588, "b": 6.67, "c": 7.165, "alpha": 87.01, "beta": 87.03, "gamma": 85.32}, "sites": [["Y", "2i", 0.2052, 0.2227, 0.0638], ["P", "2i", 0.3025, 0.754, 0.7974], ["Se", "2i", 0.0904, 0.0224, 0.736], ["Se", "2i", 0.3792, 0.7657, 0.0959], ["Se", "2i", 0.4275, 0.2619, 0.3874], ["S", "2i", 0.1156, 0.5235, 0.7722]], "relaxed_in": "r²SCAN+rVV10", "starting_structure": "a calculated one from the Open Quantum Materials Database"}, "ground_state": {"method": "r²SCAN+rVV10", "program": "dft", "energy_above_hull_meV_per_atom": 11, "magnetic_order": "none"}, "notes_on_the_results": {"notes": ["Every transition is moved up by 0.55 eV, which makes the least direct gap 2.18 eV, as in HSE06. The band gap in HSE06 is 2.12 eV, and without phonons nothing is absorbed between the two.", "The transition across r²SCAN+rVV10's least direct gap, at a point near k = (0.11, 0, 0.33), is weak: its Kane energy 2|p|²/m is 0.04 eV, as a mean over polarisations. The first transition at that point whose mean Kane energy is 1 eV or more lies 2.28 eV higher.", "Direct absorption that is under 1 per μm, but can still matter in a thick piece, begins at the least direct gap of 2.18 eV.", "Some polarisation reaches 1 per μm at 2.30 eV, and at 2.87 eV all of them do, a spread of 0.57 eV. The first polarisation lies at 47° from a and the last at 39° from c, 83° apart. In between, the strongest absorption falls back to 1.1 per μm, at 2.54 eV.", "Up to 9 eV, the mean ε₂, smoothed by 0.1 eV, has peaks of 8.2 at 5.4 eV and 8.5 at 6.9 eV.", "The mean index rises by 0.1528 from 656 to 486 nm, for an Abbe number of 10.8, which doesn't count, since the crystal absorbs at or near those wavelengths.", "Sunlight (AM1.5G) offers 12.1 mA/cm² above the band gap of 2.12 eV, of which a film 500 nm thick on a mirror, with no reflection at its front, absorbs 6.0 by direct transitions. With only the radiative loss of a perfect absorber with that gap, a film's efficiency would be 10.0%.", "The remaining notes are on the crystal's structure and ground state.", "Another structure of this formula, one from OQMD in space group P-1 too but with its atoms arranged differently, lies 9 meV per atom below the crystal."]}, "run_times": {"this_property": ["HSE06 single point with band energies (12 atoms, 36 k-points, bands at 11 k-points): 18 s on 16 vCPUs (AMD EPYC).", "r²SCAN+rVV10 single point with independent-particle optics (12 atoms, 60 k-points, 137 bands, k·p interpolation between the k-points): 22 s on 16 vCPUs (AMD EPYC).", "r²SCAN+rVV10 single point with independent-particle optics (12 atoms, 60 k-points, 1 k-point for the optics, 32 empty bands): 17 s on 16 vCPUs (AMD EPYC).", "Together these used 15 vCPU-minutes."]}}